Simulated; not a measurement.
{"formula": "Rb3PdH5", "space_group": "P4/mbm", "property": "doping limits", "method": {"name": "r²SCAN supercells of the charged native defects, at one k-point, corrected for their size, and set against HSE06's band edges", "program": "VASP 6.6.1, with our DFT code for the band edges and the permittivity, and pydefect 0.10.1 for the correction", "known_error": "Where two crystals' limits differed by 0.75 eV or more, the one with the lower value had reached the higher measured carrier density in 26 of 26 p-type pairs, mostly against three oxides, and 36 of 47 n-type ones, and in wide gaps the limits can be too hopeful by 0.7 eV or more."}, "notes": ["The limits are from vacancies of Rb, Pd and H; the vacancy of a whole PdH₄ ion; interstitial Rb, Pd and H; the antisites Rb on H, Pd on H, Pd on Rb, H on Pd and Rb on Pd. Net charges are in brackets, with any spin. With its electrons paired, each is taken at its usual charges, or, if it has none, at growing charges of both signs, up to one that is too great for it, and beyond 4 only as far as its ions' full charges lead. Unpaired electrons are tried where one of those states has a level for them. A listed state needn't be the defect's stable one anywhere in the gap, and at a high charge may include carriers that the host traps beside it. No molecular ion was calculated as an interstitial. The supercell has 54 atoms, and its images lie 9.8 Å apart. There, at one mean-value k-point, away from Γ, VASP relaxed 59 defect structures with PBEsol, and then, with r²SCAN, each defect's best at each charge that it held. A relaxation stops, often at its first step in the second functional, once it is predicted to gain under 4 meV more in the first or 8 meV in the second, and that gain is counted. One that runs out of steps may have up to 50 meV left. The size correction (after Kumagai and Oba) uses a static permittivity of 7.9 to 8.9 by axis.", "A limit is the Fermi level at which the first of these native defects costs nothing, and says nothing of whether a dopant dissolves or is shallow.", "The remaining notes are on the crystal's structure and ground state.", "The gap in r²SCAN is typically 20 to 30% too narrow, by our tests."], "caution": "Some of these results are doubtful; see the notes after them.", "structure": {"cell": {"a": 7.727, "c": 6.024}, "sites": [["Rb", "2a", 0, 0, 0], ["Rb", "4h", 0.1841, 0.6841, 0.5], ["Pd", "2d", 0, 0.5, 0], ["H", "2b", 0, 0, 0.5], ["H", "8k", 0.3922, 0.8922, 0.1911]], "relaxed_in": "r²SCAN", "starting_structure": "a measured one, of the deuterated compound, from the Crystallography Open Database"}, "values": {"host_band_gap_eV": 3.8, "p_type_limit_above_valence_band_eV": null, "n_type_limit_below_conduction_band_eV": 0.32, "growth_for_these_limits": "the one that needs the least gas", "are_only_lower_bounds": true}, "ground_state": {"method": "r²SCAN", "program": "our DFT code", "energy_above_hull_meV_per_atom": 0, "magnetic_order": "none"}, "notes_on_the_results": {"notes": ["Aligned by the mean electrostatic potential, HSE06's valence-band top lies 0.47 eV below r²SCAN's, and its conduction-band bottom 0.28 eV above r²SCAN's, whose gap is 3.05 eV with the supercell's settings. In compounds of Pd, HSE06's gap may err either way, and the limits with it, which we haven't checked. The chemical potentials are bounded by the crystal's competing phases, calculated in our DFT code with r²SCAN at 0 K, and by H₂ at 1000 K and 1 bar, with free energies from CODATA and the NIST-JANAF tables. Any lower form of its own formula is ignored.", "p-type limit: not settled, since the whole cell rearranged around one form of Pd on H (+), which might pin first. The structures that did settle put it at 1.99 eV or more, counted from the valence-band top into the gap. With the Fermi level at that value, the PdH₄ vacancy (+, spin 1/2) costs nothing. This is with chemical potentials, counted from the elements at 0 K, of −0.03 eV for Rb, −0.42 eV for Pd and −0.48 eV for H, in equilibrium with solid RbH from the Materials Project and solid Rb₂PdH₂ (structure by analogy). By these energies the crystal can't form from H₂ at 1000 K and 1 bar (−0.71 eV for H), so the growth that needs the least of that gas is taken, whether or not it is the best. For p-type doping it is usually the worst. The limit depends on how stable solid Rb₂PdH₂ really is, for which only a predicted structure was used.", "In that growth, with the Fermi level at the valence-band top, the formation energies, in the order in which the donors would pin it, are −1.99 eV for the PdH₄ vacancy (+, spin 1/2), −1.98 eV for the H vacancy (+), −3.71 eV for the PdH₄ vacancy (2+), −1.42 eV for interstitial Rb (+), −2.14 eV for Rb on H (2+), −2.95 eV for the PdH₄ vacancy (3+, spin 1/2), −0.77 eV for Rb on H (+, spin 1/2), −0.29 eV for interstitial H (+), −0.36 eV for Pd on Rb (2+, spin 1/2), −0.26 eV for interstitial Pd (2+), −0.05 eV for interstitial Pd (+, spin 1/2), 0.03 eV for Pd on Rb (+) and 0.60 eV for Pd on H (+). Where a defect costs more at a greater charge, by these energies it never takes that charge with the Fermi level in the gap. For Pd on H (3+) there is only a rough estimate from PBEsol, by which it would pin the Fermi level later. Around the PdH₄ vacancy (+, spin 1/2), its 8 nearest Rb (at first 3.62 to 3.86 Å away) move by up to 0.3 Å outwards, counted from where the ion's middle was.", "n-type limit: 0.32 eV, counted from the conduction-band bottom into the gap. With the Fermi level there, the H vacancy (−) costs nothing. This is in the same growth. The limit depends on how stable solid Rb₂PdH₂ really is, for which only a predicted structure was used.", "In that growth, with the Fermi level at the conduction-band bottom, the formation energies, in the order in which the acceptors would pin it, are −0.32 eV for the H vacancy (−), −0.18 eV for the Rb vacancy (−), 0.13 eV for interstitial H (−), 0.41 eV for Pd on H (3−), 0.91 eV for the Pd vacancy (2−), 1.17 eV for Pd on H (2−, spin 1/2), 0.83 eV for Pd on H (−), 1.96 eV for Rb on H (2−), 1.31 eV for Rb on Pd (−), 1.62 eV for H on Pd (−), 2.15 eV for Rb on H (−, spin 1/2) and 2.83 eV for the Pd vacancy (−, spin 1/2). Where a defect costs more at a greater charge, by these energies it never takes that charge with the Fermi level in the gap. For Rb on H (3−) there is only a rough estimate from PBEsol, by which it would pin the Fermi level later. Around the H vacancy (−), its nearest Pd (at first 1.65 Å away) moves about 0.05 Å outwards.", "Interstitial Pd (3+), Rb on H (4+), Rb on H (3+) and Pd on H (2+) are left out, since each doesn't hold that charge here, and takes electrons from the valence band or from distant atoms. Rb on H (4−) is left out, since it doesn't hold that charge here, and gives electrons to the conduction band or to distant atoms. Whether a defect holds a charge was tested only in PBEsol or r²SCAN, so a state that is left out might be held with the Fermi level between r²SCAN's band edge and HSE06's. A hole or an electron in a wide orbital that is made of a band's own states is taken to move with that band's edge from r²SCAN to HSE06. The formation energies above include that change, which is 0.28 eV for Pd on H (2−, spin 1/2).", "A self-trapped electron in the perfect crystal, which isn't counted here, costs nothing with the Fermi level 0.57 eV below the conduction-band bottom, so by this method it pins the Fermi level there first."]}, "run_times": {"this_property": ["Our DFT code, r²SCAN single point (18 atoms, 36 k-points): 14 s on 4 vCPUs (Intel Xeon).", "Our DFT code, HSE06 single point with band energies (18 atoms, 3×3×3 k-mesh, bands at 2 k-points): 23 s on 16 vCPUs (AMD EPYC).", "Our DFT code, r²SCAN single point with band energies (18 atoms, 54 k-points, bands at 4 k-points): 17 s on 4 vCPUs (Intel Xeon).", "Our DFT code, r²SCAN DFPT Γ-point phonons, permittivity and Born charges with their ground state (18 atoms, 36 k-points, further k-points of its own for the field's response): 17 s on 16 vCPUs (AMD EPYC).", "pydefect, finite-size charge corrections, 84 runs: 2 to 4 s each on 4 vCPUs (AMD EPYC), summing to 3.0 min.", "Its runs, timed or not, include those on the perfect crystal, and any on an element, but not those behind its hull of competing phases."]}}